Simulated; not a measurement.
{"formula": "Rb4LiNp3O12", "space_group": "Im-3m", "property": "magnetic ground state among collinear orders", "method": {"name": "r²SCAN", "program": "dft", "known_error": "On compounds of Ce, Yb and the actinides in our tests, it told rightly whether a magnet has a net moment or is an antiferromagnet in 29 of 41, and gave moments to 30 of 43 that have no magnetic order."}, "notes": ["The moments are spins alone, and a site's is that within a sphere whose radius is about 0.4 of its atom's shortest bond.", "A label such as O2 counts that element's sites, in the structure's order.", "The values with spin–orbit coupling rest on a further run, with no atom moved and the spins started along c. All the others leave it out. A small change in an actinide's spin doesn't show that the coupling matters little.", "A partly filled 5f shell has several states in r²SCAN, and a calculation can end in one that is up to 0.1 eV per atom above the lowest, with another gap and another ranking of the magnetic orders.", "The moments on neptunium are the spins alone, without the orbital moment, which opposes the spin and is usually as large or larger. The real moments on neptunium, and their order, may be quite different, or they may vanish.", "r²SCAN puts the filled 5f levels of neptunium too high and the empty ones too low, so the real gap may be much wider than r²SCAN's, as it was by 1.5 to 2 eV in our tests of three dioxides.", "With spin–orbit coupling a gap in r²SCAN is usually too narrow, so it needn't be nearer the real one than the gap without."], "caution": "Some of these results are doubtful; see the notes after them.", "structure": {"cell": {"a": 8.61}, "sites": [["Rb", "8c", 0.25, 0.25, 0.25], ["Li", "2a", 0, 0, 0], ["Np", "6b", 0, 0.5, 0.5], ["O", "12d", 0.25, 0, 0.5], ["O", "12e", 0.282, 0, 0]], "relaxed_in": "r²SCAN", "starting_structure": "a calculated one from the Alexandria database"}, "values": {"magnetic_order": "antiferromagnetic", "kind_of_order_is_decided_in_this_method": true, "net_moment_μB_per_formula_unit": 0.0, "site_moments_μB": {"Np": [0.91, -0.91, 0.0], "O2": [0.04, -0.04, 0.0]}, "with_spin_orbit": {"sizes_of_spin_moments_μB": {"Np": {"from": 0.0, "to": 0.86}}}, "without_it_on_the_same_k_points": {"sizes_of_spin_moments_μB": {"Np": {"from": 0.0, "to": 0.91}}}, "list_of_orders": [{"order": "the ground state's order (spins opposed in all of the Np–Np pairs at 4.30 Å and all at 6.09 Å)", "energy_meV_per_magnetic_atom": -7.4}, {"order": "spins opposed in all of the Np–Np pairs at 4.30 Å and none at 6.09 Å", "energy_meV_per_magnetic_atom": -6.9}, {"order": "parallel spins", "energy_meV_per_magnetic_atom": 0}, {"order": "spins opposed in none of the Np–Np pairs at 4.30 Å and all at 6.09 Å", "energy_meV_per_magnetic_atom": 0.3}]}, "ground_state": {"method": "r²SCAN", "program": "dft", "energy_above_hull_meV_per_atom": 6}, "notes_on_the_results": {"notes": ["By their coarse meshes of k-points, the list's energies can be several meV off.", "Spins are opposed in all of the Np–Np pairs at 4.31 Å and in all at 6.09 Å. The spins form alternating (110) layers, 3.0 Å apart. The pairs that O bridges at over 140° are Np–O–Np at 4.31 Å (180°), all opposed.", "This is the lowest state found from 19 collinear starts. The list's distances and energies, per magnetic atom, are from rougher runs with fewer k-points, on one structure close to the final one. With the two compared states relaxed and with the full k-points, this state lies 7.5 meV per magnetic atom below parallel spins. The atoms that count as magnetic here are 2/3 of the Np.", "The starting structure's symmetry leaves electrons in a partly filled degenerate level, so strains that split it were tried too, and led to this state. Parallel spins weren't found with the same distortion, so the small difference between the two may hold more than a coupling of the spins.", "Spin–orbit coupling, which the search of orders leaves out, splits an f shell's levels by itself, so the real crystal may gain nothing by distorting.", "A distortion to a lower symmetry shifts atoms by up to 0.06 Å, which is averaged out in the structure that is given. Before that averaging, 1/3 of Np has 6 O (2 at 1.88 and 4 at 2.09 Å) and 2/3 has 6 O (2 at 1.88, 2 at 2.15 and 2 at 2.22 Å)."]}}